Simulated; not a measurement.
{"formula": "Sr2Ca6P", "space_group": "Fm-3m", "property": "Bader charges", "method": {"name": "r²SCAN, with Bader's analysis of the density", "program": "our DFT code", "known_error": "In our tests on over 100 crystals, our DFT code's and VASP's mean charges of an element differed by 0.01 e in the median, and by about 0.3 e at most, in perchlorates, where our DFT code's match a calculation with all the electrons."}, "notes": ["A Bader charge is not an oxidation state: in a salt it's usually smaller, and in an alloy it also counts how the atoms share the space.", "Our own script averages the atoms' charges, and gives any maximum of the density on a bond between two like atoms of a non-metal or metalloid to those atoms.", "Electrons between the atoms, as in an electride, count as an atom's unless the density has a maximum there."], "caution": "Some of these results are doubtful; see the notes after them.", "structure": {"cell": {"a": 11.466}, "sites": [["Sr", "8c", 0.25, 0.25, 0.25], ["Ca", "24e", 0.2509, 0, 0], ["P", "4a", 0, 0, 0]], "relaxed_in": "r²SCAN", "starting_structure": "a calculated one from the Alexandria database"}, "values": {"mean_charges_e": {"Sr": 0.76, "Ca": null, "P": -2.39}, "mean_basin_volumes_Å3": {"Sr": 36.1, "Ca": 31.2, "P": 48.5}, "electrons_outside_the_atoms_per_formula_unit": null}, "ground_state": {"method": "r²SCAN", "program": "our DFT code", "energy_above_hull_meV_per_atom": 71, "magnetic_order": "ferromagnetic"}, "notes_on_the_results": {"notes": ["The density has maxima away from the nuclei, whose 3.39 electrons per formula unit belong to no atom.", "Some are so faint that a small change of the density could remove them. Ca has +0.71 e with them and about +0.15 without, so its charge is not settled.", "The basins leave out 18% of the cell, where the density is under 0.001 electrons per bohr³ or belongs to no atom.", "The remaining notes are on the crystal's structure and ground state.", "DFT often gives a metal weak moments that the real one lacks, so this one's may not be real."]}, "run_times": {"this_property": ["Our DFT code, r²SCAN single point with Bader charges, 2 runs (9 atoms, 6×6×6 k-mesh, spin-polarised): 63 s to 3.0 min each on 4 vCPUs (AMD EPYC)."]}}